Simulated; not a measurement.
{"material": "amorphous SiO₂/largely crystalline HfO₂ with an oxide layer of 75% Yb and 25% In", "family": "dipole layers between amorphous silica and largely crystalline hafnia", "design": {"dopant": "Yb", "codopant": "In", "share": 25}, "added_cations_1e14_per_cm2": {"In": 1.81, "Yb": 5.44}, "method": "Learned potentials made this structure. NEP89 quenched the two films, and PET-MAD relaxed them, and then, with every mass set to 25 u, melted the middle of the stack at 5000 K, held it at 3200 K for 4.5 ps, cooled it to 1400 K in 9 ps and then to 100 K, and relaxed it. r²SCAN in VASP at 420 eV (PAW, Γ point, dipole correction) then relaxed it for up to 12 steps, towards 0.12 eV/Å. Atoms tagged 0 stayed where the potentials put them, and those tagged 2 moved as one body. A threshold shift is the vacuum step of a blank, which is the same stack with a layer of HfO₂, less this stack's. The learned potential is poor for open 4f shells, so it melted Lu in place of Yb, and only the DFT relaxation tells the two apart. There Yb is trivalent, with its 4f electrons held in the core, so their levels are left out of the gap. Our DFT code has no PAW file of Eu, Gd or Yb with 4f in the core, so VASP calculated these cells. The undoped ones are our DFT code's.", "check_against_measurements": "This method missed its check: for six elements, differences between mean shifts were 0.32 V off, where 0.25 was allowed and predicting no change gives 0.44. That supports a large change's direction, and not its size. The other quantities are unchecked. No measured shift was compared for In. No measured shift was compared for Yb.", "limits": "There is no silicon channel, gate metal or fixed charge, and the layer was put at the interface by hand. The potentials have no explicit long-range electrostatics. PET-MAD's energies favour large dipoles more than r²SCAN's do, so it probably exaggerates differences between layers. The slab's free faces can set its gap. The melt's height is fixed by an assumed volume for each oxide, which the added thickness mostly repeats.", "note": "This is one small glass. Its step scatters from glass to glass by 0.6 to 1.2 V, depending on the layer, so only the mean of many is a prediction. A state's shares are of its weight inside VASP's PAW spheres, and another division would give other shares.", "zero_of_the_shifts": "The blank only adds HfO₂ to HfO₂, which should shift nothing, yet its vacuum step lies 0.26 ± 0.05 V from that of the stack with no layer, for an unknown cause. So the zero of these shifts is unsure by about that much, and those from the blank were mostly more negative than the measured ones. This layer's mean shift is negative from the blank and positive from the stack with no layer, so the calculation doesn't show which way it moves a threshold.", "threshold_shift_of_all_cells_V": {"mean": -0.165, "standard_error": 0.072, "cells": 125, "mean_from_the_stack_with_no_layer": 0.103}, "r2SCAN": {"vacuum_step_hafnia_less_silica_eV": -0.633, "slab_gap_eV": 3.8, "highest_filled_state_shares": {"O": 0.88, "Si": 0.0, "Hf": 0.05, "Yb": 0.06, "In": 0.01}, "lowest_empty_state_shares": {"O": 0.28, "Si": 0.01, "Hf": 0.34, "Yb": 0.15, "In": 0.22}, "threshold_shift_V": -0.96, "largest_force_left_eV_per_angstrom": 0.511, "dopants": {"In": {"effective_coordination_number": 4.87, "oxygen_bond_angstrom": 2.139, "share_of_its_oxygens_on_Si": 0.2, "share_of_its_oxygens_on_Hf": 0.6}, "Yb": {"effective_coordination_number": 4.69, "oxygen_bond_angstrom": 2.182, "share_of_its_oxygens_on_Si": 0.42, "share_of_its_oxygens_on_Hf": 0.54}}, "Si_O_Si_bridges": 44, "oxygens_on_one_Si": 8, "O_O_bonds": 0}, "structure_from_the_learned_potentials": {"cell_angstrom": [10.5, 10.5, 29.0], "elements": "O O O Si O O Si O O Si Si Si O O Si Si O Si O Si O Si Si Si O O Si O Si O O O Si Si O O Si O O Si O O Si O O O O O O O O O O Si O Si Si O O Si O O O O O O O O Si O O O O O O O Hf Hf Hf Hf Hf Hf O Hf O Hf O O O O Hf O Hf O O O Hf O O Hf O O O O O O Hf Hf O O O O Hf Hf O O O O O O O O O O Hf O O O O O Hf Hf Hf Hf O Hf O Hf O O O O O Hf Yb O O O Yb O O Yb In O In O Yb Yb O O O Yb O O", "tags": "10010000100000111011110111110010001010000100001011110011000110000111010121122221211111121222112222112211111121212121211121222121221122221212122111111111111111111111", "positions_angstrom": [[8.909, 7.79, 14.18], [1.394, 6.51, 7.399], [8.62, 4.161, 5.142], [9.921, 7.595, 11.044], [8.257, 10.079, 8.682], [5.277, 7.773, 5.614], [3.845, 8.242, 6.182], [9.301, 0.424, 6.58], [4.914, 8.451, 10.032], [4.896, 7.31, 8.892], [1.675, 0.043, 8.768], [8.517, 4.153, 8.27], [9.757, 8.275, 7.313], [2.667, 0.768, 7.731], [8.249, 10.107, 10.312], [6.311, 3.07, 11.298], [1.487, 1.104, 18.621], [6.628, 7.547, 6.468], [2.511, 4.59, 11.192], [3.308, 1.081, 10.981], [5.083, 4.097, 11.408], [5.822, 6.901, 12.657], [4.367, 3.67, 6.185], [5.411, 9.422, 11.203], [6.214, 6.435, 14.113], [9.34, 6.174, 11.641], [8.041, 5.409, 11.092], [8.701, 8.594, 10.732], [2.022, 5.938, 6.017], [6.277, 7.185, 8.035], [6.68, 10.237, 10.713], [3.202, 4.806, 6.05], [3.911, 0.792, 6.72], [8.727, 9.536, 7.231], [6.418, 2.662, 9.699], [3.847, 7.892, 7.786], [10.492, 8.036, 13.865], [3.892, 2.138, 5.762], [4.679, 3.568, 7.774], [0.535, 7.675, 8.12], [0.061, 2.708, 6.311], [7.742, 3.902, 11.709], [7.195, 4.681, 5.812], [7.486, 8.92, 6.4], [1.434, 8.998, 8.364], [0.747, 5.16, 5.3], [1.167, 2.303, 15.24], [3.81, 9.864, 5.939], [0.164, 7.217, 9.65], [9.023, 0.758, 11.095], [5.734, 8.528, 12.525], [4.024, 1.975, 9.841], [7.202, 4.192, 7.35], [10.064, 4.243, 5.962], [6.751, 6.329, 11.433], [3.989, 5.242, 11.082], [5.148, 2.332, 8.703], [7.341, 6.294, 5.751], [0.371, 0.977, 8.566], [1.91, 3.48, 12.329], [2.182, 0.153, 10.286], [2.702, 7.331, 5.427], [9.688, 4.899, 7.413], [8.979, 2.593, 8.387], [5.714, 4.137, 5.334], [0.273, 8.26, 12.261], [4.254, 6.337, 12.33], [8.236, 5.078, 9.542], [9.943, 1.676, 7.435], [4.329, 5.976, 9.658], [5.21, 1.019, 7.716], [4.322, 0.02, 11.718], [10.035, 0.814, 23.858], [8.207, 1.017, 14.301], [9.796, 1.904, 19.588], [1.286, 3.207, 21.842], [3.038, 4.624, 22.323], [1.286, 1.962, 23.43], [8.292, 7.206, 23.433], [10.092, 5.68, 18.412], [6.538, 4.625, 22.323], [8.29, 3.254, 19.757], [6.809, 2.066, 19.401], [8.189, 8.614, 19.707], [1.889, 5.721, 16.396], [4.884, 8.502, 19.623], [4.119, 4.808, 15.932], [8.297, 8.456, 21.85], [10.18, 4.423, 20.175], [1.288, 5.735, 22.043], [10.039, 9.87, 22.336], [1.289, 8.456, 21.85], [1.299, 2.976, 19.419], [9.718, 7.194, 19.674], [10.042, 8.503, 23.812], [3.037, 8.504, 23.806], [8.287, 1.959, 23.428], [3.036, 3.257, 23.798], [1.563, 6.506, 18.717], [6.353, 5.689, 18.466], [10.036, 3.255, 23.803], [4.787, 0.486, 22.039], [10.084, 9.657, 20.197], [6.517, 9.582, 15.325], [2.98, 9.081, 20.124], [4.699, 9.447, 17.875], [3.225, 5.106, 17.837], [1.258, 7.643, 16.368], [4.789, 5.739, 22.035], [0.292, 9.148, 15.066], [6.535, 3.256, 23.794], [6.711, 6.736, 16.766], [3.035, 9.873, 22.332], [10.091, 2.922, 16.073], [3.042, 6.062, 23.851], [4.443, 6.699, 18.577], [8.289, 0.482, 22.044], [0.346, 3.18, 12.323], [0.249, 3.794, 17.784], [8.598, 9.451, 17.923], [3.037, 0.816, 23.854], [3.303, 7.892, 15.715], [1.285, 0.484, 22.045], [4.785, 3.212, 21.84], [6.537, 9.873, 22.331], [1.005, 9.093, 17.901], [6.539, 6.062, 23.85], [6.503, 9.683, 20.234], [8.293, 3.207, 21.842], [8.29, 5.735, 22.039], [10.165, 0.29, 18.434], [5.035, 2.919, 19.768], [4.786, 1.962, 23.424], [4.79, 7.208, 23.429], [10.038, 6.06, 23.855], [10.039, 4.622, 22.328], [8.218, 4.748, 18.246], [1.289, 7.207, 23.434], [2.717, 3.102, 17.688], [6.54, 8.504, 23.803], [2.949, 4.182, 20.001], [4.788, 8.461, 21.847], [6.535, 0.816, 23.852], [1.167, 8.208, 19.74], [3.419, 0.725, 17.666], [9.853, 6.76, 16.723], [8.92, 4.122, 15.039], [6.705, 7.275, 19.625], [3.124, 6.019, 14.526], [5.101, 4.155, 18.194], [4.419, 1.406, 15.668], [8.651, 9.851, 15.621], [5.285, 8.215, 16.262], [6.376, 1.976, 12.449], [3.101, 3.002, 15.453], [2.58, 4.106, 13.68], [8.987, 2.158, 12.614], [8.139, 6.104, 15.266], [6.587, 4.515, 20.277], [2.731, 2.06, 12.103], [4.053, 1.32, 19.466], [6.017, 0.837, 14.29], [9.431, 1.158, 16.763], [1.074, 6.921, 14.331]]}, "structure_after_r2SCAN": {"cell_angstrom": [10.5, 10.5, 29.0], "elements": "O O O Si O O Si O O Si Si Si O O Si Si O Si O Si O Si Si Si O O Si O Si O O O Si Si O O Si O O Si O O Si O O O O O O O O O O Si O Si Si O O Si O O O O O O O O Si O O O O O O O Hf Hf Hf Hf Hf Hf O Hf O Hf O O O O Hf O Hf O O O Hf O O Hf O O O O O O Hf Hf O O O O Hf Hf O O O O O O O O O O Hf O O O O O Hf Hf Hf Hf O Hf O Hf O O O O O Hf Yb O O O Yb O O Yb In O In O Yb Yb O O O Yb O O", "tags": "10010000100000111011110111110010001010000100001011110011000110000111010121122221211111121222112222112211111121212121211121222121221122221212122111111111111111111111", "positions_angstrom": [[9.396, 7.396, 14.087], [1.394, 6.51, 7.399], [8.62, 4.161, 5.142], [10.023, 7.557, 11.006], [8.257, 10.079, 8.682], [5.277, 7.773, 5.614], [3.845, 8.242, 6.182], [9.301, 0.424, 6.58], [4.941, 8.424, 10.042], [4.896, 7.31, 8.892], [1.675, 0.043, 8.768], [8.517, 4.153, 8.27], [9.757, 8.275, 7.313], [2.667, 0.768, 7.731], [8.348, 10.149, 10.313], [6.404, 3.017, 11.318], [2.233, 0.548, 18.228], [6.628, 7.547, 6.468], [2.604, 4.524, 11.142], [3.324, 1.048, 10.929], [5.17, 4.056, 11.432], [5.816, 6.935, 12.569], [4.367, 3.67, 6.185], [5.461, 9.427, 11.166], [6.08, 6.368, 14.03], [9.385, 6.156, 11.594], [8.071, 5.416, 11.069], [8.902, 8.679, 10.781], [2.022, 5.938, 6.017], [6.277, 7.185, 8.035], [6.779, 10.18, 10.743], [3.202, 4.806, 6.05], [3.911, 0.792, 6.72], [8.727, 9.536, 7.231], [6.428, 2.621, 9.705], [3.847, 7.892, 7.786], [10.965, 7.714, 13.705], [3.892, 2.138, 5.762], [4.679, 3.568, 7.774], [0.535, 7.675, 8.12], [0.061, 2.708, 6.311], [7.803, 3.92, 11.705], [7.195, 4.681, 5.812], [7.486, 8.92, 6.4], [1.434, 8.998, 8.364], [0.747, 5.16, 5.3], [1.578, 1.8, 14.921], [3.81, 9.864, 5.939], [0.165, 7.132, 9.593], [9.056, 0.852, 11.06], [5.765, 8.572, 12.532], [3.998, 1.988, 9.802], [7.202, 4.192, 7.35], [10.064, 4.243, 5.962], [6.814, 6.383, 11.408], [4.066, 5.176, 11.005], [5.148, 2.332, 8.703], [7.341, 6.294, 5.751], [0.371, 0.977, 8.566], [2.025, 3.434, 12.298], [2.194, 0.103, 10.272], [2.702, 7.331, 5.427], [9.688, 4.899, 7.413], [8.979, 2.593, 8.387], [5.714, 4.137, 5.334], [0.574, 8.074, 12.123], [4.304, 6.338, 12.178], [8.202, 5.093, 9.516], [9.943, 1.676, 7.435], [4.398, 5.917, 9.588], [5.21, 1.019, 7.716], [4.384, 0.029, 11.619], [10.879, 0.129, 23.507], [8.616, 0.79, 14.271], [10.606, 1.274, 19.375], [2.13, 2.522, 21.491], [3.882, 3.939, 21.972], [2.129, 1.277, 23.079], [9.135, 6.521, 23.082], [11.017, 5.078, 18.03], [7.381, 3.94, 21.972], [9.134, 2.688, 19.376], [7.655, 1.521, 18.937], [9.038, 7.938, 19.387], [2.502, 5.465, 16.372], [5.74, 7.87, 19.343], [4.637, 4.292, 15.7], [9.141, 7.771, 21.499], [11.005, 3.801, 19.818], [2.131, 5.05, 21.692], [10.882, 9.186, 21.985], [2.133, 7.771, 21.499], [2.068, 2.38, 19.125], [10.554, 6.568, 19.284], [10.885, 7.818, 23.461], [3.881, 7.82, 23.455], [9.131, 1.274, 23.077], [3.879, 2.572, 23.447], [2.416, 5.775, 18.772], [7.14, 5.068, 18.154], [10.88, 2.57, 23.452], [5.63, -0.199, 21.688], [10.905, 9.008, 19.879], [7.075, 9.195, 15.151], [3.821, 8.493, 19.789], [5.543, 8.786, 17.591], [3.963, 4.629, 17.692], [1.877, 7.34, 16.037], [5.632, 5.054, 21.684], [0.776, 8.829, 14.887], [7.378, 2.571, 23.443], [7.374, 6.127, 16.452], [3.879, 9.188, 21.981], [10.484, 2.285, 15.768], [3.886, 5.377, 23.5], [5.249, 6.127, 18.34], [9.133, -0.202, 21.693], [0.451, 3.26, 12.227], [0.754, 3.097, 17.429], [9.394, 8.821, 17.629], [3.88, 0.131, 23.503], [3.818, 7.627, 15.513], [2.128, -0.201, 21.694], [5.628, 2.527, 21.488], [7.38, 9.188, 21.98], [1.854, 8.54, 17.666], [7.382, 5.377, 23.499], [7.358, 9.034, 19.901], [9.136, 2.522, 21.491], [9.133, 5.05, 21.688], [10.943, -0.292, 18.185], [5.858, 2.299, 19.4], [5.629, 1.277, 23.073], [5.634, 6.524, 23.078], [10.881, 5.376, 23.504], [10.882, 3.937, 21.976], [9.016, 4.261, 17.907], [2.132, 6.522, 23.083], [3.204, 2.778, 17.452], [7.383, 7.819, 23.452], [3.806, 3.532, 19.757], [5.632, 7.776, 21.496], [7.378, 0.131, 23.501], [2.003, 7.556, 19.471], [4.094, -0.145, 17.343], [10.515, 6.227, 16.465], [9.359, 3.576, 14.684], [7.536, 6.638, 19.294], [3.718, 5.627, 14.413], [5.824, 3.591, 17.881], [4.832, 0.903, 15.489], [9.147, 9.448, 15.472], [5.951, 7.627, 15.903], [6.562, 1.92, 12.467], [3.478, 2.532, 15.302], [2.792, 3.895, 13.654], [9.146, 2.236, 12.673], [8.974, 5.616, 15.187], [7.416, 3.874, 19.927], [2.737, 1.978, 12.057], [4.82, 0.782, 18.955], [6.442, 0.445, 14.14], [10.038, 0.566, 16.62], [1.589, 6.605, 14.073]]}, "run_times": ["melt and quench of 2 cells with the learned potential PET-MAD, 64 runs (164 atoms): 4,088 to 6,541 s each on 4 vCPUs (AMD EPYC).", "r²SCAN relaxation in VASP, 127 runs (164 atoms): 902 to 9,894 s each on 16 vCPUs (AMD EPYC, Intel Xeon).", "HSE06 single point in VASP, 4 runs (164 atoms): 1,234 to 2,274 s each on 16 vCPUs (AMD EPYC).", "r²SCAN relaxation in VASP, with no result as it passed its time limit: 24,004 s on 16 vCPUs (AMD EPYC)."]}